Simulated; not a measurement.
{"formula": "Mg2BN2Br", "space_group": "C2/c", "property": "elastic stiffness", "method": {"name": "r²SCAN, from the stresses under strains of about 1% with the atoms relaxed, at 0 K", "program": "dft", "known_error": "In our tests of r²SCAN on semiconductors and insulators without moments, the bulk modulus was typically 6% from the measured one (167 crystals), and the shear modulus 4%, mostly too high (57)."}, "notes": ["The constants are the independent ones, in Voigt's notation, with x along a and y in the plane of a and b.", "The first three moduli are a polycrystal's, as Hill's means of Reuss's and Voigt's bounds, and they give the sound speeds and the Debye temperature. The hydrostatic bulk modulus is a single crystal's, in the limit of zero pressure. The minimum conductivity is Cahill's estimate of what vibrations alone would carry in the same solid fully disordered, at high temperature, and isn't the crystal's.", "An elastically stable crystal can still have unstable vibrations.", "The remaining notes are on the crystal's structure and ground state.", "The gap in r²SCAN is typically 20 to 30% too narrow, by our tests."], "structure": {"cell": {"a": 9.143, "b": 6.618, "c": 6.49, "beta": 109.36}, "sites": [["Mg", "8f", 0.2421, 0.1029, 0.1637], ["B", "4e", 0, 0.8869, 0.25], ["N", "8f", 0.1549, 0.1126, 0.822], ["Br", "4e", 0, 0.3693, 0.25]], "relaxed_in": "r²SCAN", "starting_structure": "a calculated one from the Materials Project"}, "values": {"bulk_modulus_GPa": 74.5, "shear_modulus_GPa": 31.1, "young_modulus_GPa": 81.9, "poisson_ratio": 0.32, "elastically_stable": true, "elastic_constants_GPa": {"C11": 184, "C12": 55.4, "C13": 44.5, "C22": 142, "C23": 52.4, "C33": 82.5, "C44": 34.7, "C55": 24.6, "C66": 26.7, "C15": 19.0, "C25": -0.4, "C35": -9.0, "C46": -2.2}, "density_g_per_cm3": 3.0, "hydrostatic_bulk_modulus_GPa": 69.9, "bulk_modulus_bounds_GPa": [69.9, 79.2], "shear_modulus_bounds_GPa": [27.9, 34.3], "universal_anisotropy_index": 1.3, "bulk_over_shear_modulus": 2.4, "young_moduli_along_x_y_z_GPa": [132, 104, 53.5], "linear_compressibilities_along_x_y_z_per_TPa": [2.13, 2.74, 9.43], "longitudinal_sound_speed_km_per_s": 6.22, "transverse_sound_speed_km_per_s": 3.22, "mean_sound_speed_km_per_s": 3.6, "debye_temperature_K": 431, "minimum_lattice_thermal_conductivity_W_per_m_K": 1.1}, "measured": ["Measured on Mg2BN2Br (monoclinic): density 3.004 g/cm³ (powder, X-ray density)."], "ground_state": {"method": "r²SCAN", "program": "dft", "energy_above_hull_meV_per_atom": 6, "magnetic_order": "none"}, "run_times": {"this_property": ["r²SCAN relaxation in a fixed cell for the elastic constants, 4 runs (12 atoms, 100 k-points): from 6 s (1 step) to 13 s (5 steps) on 16 vCPUs, summing to 39 s.", "r²SCAN relaxation in a fixed cell for the elastic constants, 4 runs (12 atoms, 100 k-points): from 14 s to 22 s (both of those: 5 steps) on 4 vCPUs, summing to 73 s.", "r²SCAN relaxation in a fixed cell for the elastic constants (12 atoms, 100 k-points, 4 steps): 3 s on one H100 GPU.", "Together these used 15 vCPU-minutes and 3 s of an H100."]}}